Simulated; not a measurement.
{"formula": "La2InGaSe5", "space_group": "Cmc2_1", "property": "band gap under pressure", "method": {"name": "r²SCAN+rVV10, from cells of slightly less and more volume with the shape and atoms relaxed, at 0 K", "program": "dft", "known_error": "In our tests of r²SCAN on nine mostly stiff crystals without moments, the gap's dE/d ln V was on average 1.0 eV from the measured one and its dE/dP 7 meV per GPa, though a soft crystal's error per GPa can be many times that."}, "caution": "Some of these results are doubtful; see the notes after them.", "structure": {"cell": {"a": 4.035, "b": 21.057, "c": 11.903}, "sites": [["La", "4a", 0, 0.0896, 0], ["La", "4a", 0, 0.1198, 0.3717], ["In", "4a", 0, 0.2229, 0.6643], ["Ga", "4a", 0, 0.4365, 0.2388], ["Se", "4a", 0, 0.048, 0.6239], ["Se", "4a", 0, 0.3, 0.9764], ["Se", "4a", 0, 0.3425, 0.3497], ["Se", "4a", 0, 0.3756, 0.6737], ["Se", "4a", 0, 0.4919, 0.8998]], "relaxed_in": "r²SCAN+rVV10", "starting_structure": "a calculated one from the Alexandria database"}, "values": {"gap_slope_with_pressure_meV_per_GPa": -245, "gap_slope_with_log_volume_eV": 5.01, "least_direct_gap_slope_with_log_volume_eV": 4.58, "hydrostatic_bulk_modulus_GPa": 20.5}, "ground_state": {"method": "r²SCAN+rVV10", "program": "dft", "energy_above_hull_meV_per_atom": 115, "band_gap_eV": 0.55, "magnetic_order": "none"}, "notes_on_the_results": {"notes": ["With 2% less and more volume (steps of 0.02 in ln V), and the shape and atoms relaxed, the pressure changes by +0.42 and −0.40 GPa, which is a bulk modulus of 20.5 GPa. Each 1% of volume changes a by 0.01%, b by 1.08% and c by −0.09%.", "The r²SCAN+rVV10 gap changes by −99 meV when squeezed and by +101 meV when stretched, so dE/d ln V is 5.01 eV and dE/dP is −244.9 meV per GPa.", "The least direct gap changes by −89 meV when squeezed and by +94 meV when stretched, so its dE/d ln V is 4.58 eV and its dE/dP is −223.7 meV per GPa.", "Its elastic constants didn't settle whether the structure is mechanically stable, and these results are for it with its symmetry kept.", "The remaining notes are on the crystal's structure and ground state.", "At its size, the gap in r²SCAN+rVV10 is typically 20 to 40% too narrow, by our tests, and can be under half the real one."]}, "run_times": {"this_property": ["r²SCAN+rVV10 relaxation in a fixed cell, 8 runs (18 atoms, 80 k-points): from 12 s (1 step) to 1.8 min (6 steps) on 16 vCPUs, summing to 7.5 min.", "r²SCAN+rVV10 single point with band energies, 3 runs (18 atoms, 80 k-points, bands at 23 k-points): 34 to 56 s each on 16 vCPUs (Intel Xeon), summing to 2.1 min.", "Together these used 2.5 vCPU-hours."]}}